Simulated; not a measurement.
{"formula": "Ca2YScSe4", "space_group": "P2/m", "property": "band gap", "method": {"name": "HSE06, without phonons or spin–orbit coupling", "program": "dft", "known_error": "In our tests HSE06 closed several narrow gaps, of up to 0.3 eV, and an optical one of 0.75 eV. A zero can also be false where the real crystal has a lower symmetry."}, "notes": ["The calculation keeps the crystal's symmetry, so it could miss a gap that needs orbitals or charges to order, or atoms to pair."], "values": {"band_gap_eV": 0.0}, "structure": {"cell": {"a": 7.002, "b": 4.048, "c": 7.122, "beta": 109.18}, "sites": [["Ca", "1a", 0, 0, 0], ["Ca", "1e", 0.5, 0.5, 0], ["Y", "1f", 0, 0.5, 0.5], ["Sc", "1g", 0.5, 0, 0.5], ["Se", "2m", 0.2542, 0, 0.742], ["Se", "2n", 0.261, 0.5, 0.263]], "relaxed_in": "r²SCAN", "starting_structure": "a calculated one from the Alexandria database"}, "ground_state": {"method": "r²SCAN", "program": "dft", "energy_above_hull_meV_per_atom": 40, "band_gap_eV": 0.0, "magnetic_order": "none"}, "run_times": {"this_property": ["HSE06 single point with band energies (8 atoms, 80 k-points, bands at 11 k-points): 24 s on 16 vCPUs (AMD EPYC)."]}}